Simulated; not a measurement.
{"formula": "BaPd2In9", "space_group": "P6/mmm", "property": "electric field gradients and quadrupole couplings", "method": {"name": "r²SCAN", "program": "our DFT code", "known_error": "In our tests on 74 crystals, 83 quadrupole couplings of various elements lay typically 10% from the measured ones, and within 25% four times in five, though small ones can be far off."}, "notes": ["The gradients are for atoms at rest. Vzz is the tensor's principal value of largest size. A coupling is the size of eQVzz/h, for the isotope's tabulated quadrupole moment Q (Stone, IAEA, INDC(NDS)-0833, 2021). A site's number counts its element's sites in the structure's order.", "Spin–orbit coupling is left out, which can move the gradients at and beside In. In our tests it moved some heavy elements' by next to nothing, and Bi's in Bi₂Se₃ by over half.", "The gradient at Pd is what is left of large parts that cancel. In our repeats of gradients over 0.3 × 10²¹ V/m² that passed our other checks, our DFT code's and VASP's sizes differed by over a quarter at 3 of 36 sites of Pd and 12 of 55 of Pt."], "caution": "Some of these results are doubtful; see the notes after them.", "values": {"sites": {"Ba": {"Vzz_1e21_V_per_m2": 0.67, "asymmetry": 0.0, "isotope": "137Ba", "quadrupole_coupling_size_MHz": 3.79, "highest_NQR_line_MHz": 1.9}, "Pd": {"Vzz_1e21_V_per_m2": -0.48, "asymmetry": 0.0, "isotope": "105Pd", "quadrupole_coupling_size_MHz": 7.61, "highest_NQR_line_MHz": 2.28}, "In1": {"Vzz_1e21_V_per_m2": -21.6, "asymmetry": 0.45, "Vzz_axis": "at right angles to c (towards a neighbouring Pd)", "isotope": "115In", "quadrupole_coupling_size_MHz": 404, "highest_NQR_line_MHz": 66.2}, "In2": {"Vzz_1e21_V_per_m2": 1.99, "asymmetry": 0.16, "Vzz_axis": "at right angles to c", "isotope": "115In", "quadrupole_coupling_size_MHz": 37.1, "highest_NQR_line_MHz": 6.17}}}, "structure": {"cell": {"a": 9.007, "c": 4.378}, "sites": [["Ba", "1a", 0, 0, 0], ["Pd", "2c", "1/3", "2/3", 0], ["In", "3f", 0.5, 0, 0], ["In", "6m", 0.206, 0.412, 0.5]], "relaxed_in": "r²SCAN", "starting_structure": "a calculated one from the Alexandria database"}, "ground_state": {"method": "r²SCAN", "program": "our DFT code", "energy_above_hull_meV_per_atom": 77, "magnetic_order": "none"}, "notes_on_the_results": {"notes": ["At In2, a coarser mesh of k-points changes the gradient by 6%.", "By Löwdin's projections, In1's p orbital along the axis of Vzz holds 0.80 electrons, and the two across it 0.58 each on average; In2's p orbital along the axis of Vzz holds 0.62 electrons, and the two across it 0.67 each on average. These counts move charge from anions to cations, so they compare only between sites with like neighbours, and to about 0.03 electron. In our tests such counts followed large changes of a gradient, but not always those of about 10%.", "At Ba and Pd, a coarser mesh of k-points may change the gradient by up to a quarter, or by 0.04 × 10²¹ V/m² where it is small."]}, "run_times": {"this_property": ["Our DFT code, r²SCAN single point with electric field gradients (12 atoms, 735 k-points): 16 s on 16 vCPUs (Intel Xeon).", "Our DFT code, r²SCAN single point with electric field gradients (12 atoms, 396 k-points): 55 s on 4 vCPUs (Intel Xeon).", "Our DFT code, r²SCAN single point (12 atoms, 396 k-points): 78 s on 4 vCPUs (Intel Xeon).", "Together these used 13 vCPU-minutes."]}}